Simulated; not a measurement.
{"formula": "CuBr3", "space_group": "P-1", "property": "relaxed structure and formation energy", "method": {"name": "r²SCAN+rVV10", "program": "dft", "known_error": "On layered crystals in our tests, it missed measured formation enthalpies by 0.08 eV per atom and volumes by 1.9% on average. Its competing phases and elements may have used any of our builds. Put on one zero, their energies agreed within 0.13 meV per atom in nine of ten, but about one magnetic run in fifty ended in another state."}, "notes": ["The hull is built from a list of measured and predicted phases of these elements, in the same method. Most of those were relaxed by a learned potential and then loosely by DFT, which in a few left the potential's cell as it was.", "In our tests the cohesive energies of 22 transition metals missed by 0.4 eV per atom on average, and a compound carries its elements' errors in proportion.", "A label such as Br1 counts that element's sites, in the structure's order.", "The formation energy is relative to fcc Cu and solid Br₂."], "caution": "Some of these results are doubtful; see the notes after them.", "structure": {"cell": {"a": 5.94, "b": 6.365, "c": 6.3, "alpha": 111.89, "beta": 84.87, "gamma": 105.58}, "sites": [["Cu", "2i", 0.0248, 0.3264, 0.1517], ["Br", "2i", 0.208, 0.9785, 0.754], ["Br", "2i", 0.2583, 0.6625, 0.0882], ["Br", "2i", 0.2857, 0.349, 0.4193]], "relaxed_in": "r²SCAN+rVV10", "before_relaxation": {"source": "a calculated one from the Alexandria database", "space_group": "P-1", "cell": {"a": 6.475, "b": 6.623, "c": 7.196, "alpha": 109.52, "beta": 97.44, "gamma": 106.77}, "sites": [["Cu", "2i", 0.0331, 0.334, 0.1409], ["Br", "2i", 0.1788, 0.9695, 0.7919], ["Br", "2i", 0.2631, 0.6637, 0.1011], ["Br", "2i", 0.2953, 0.353, 0.4148]]}}, "values": {"formation_energy_eV_per_atom": -0.254, "energy_above_hull_meV_per_atom": 62, "cohesive_energy_eV_per_atom": 2.4, "band_gap_eV": 0.0, "states_at_fermi_level_per_eV_per_atom": 0.19, "unenhanced_sommerfeld_coefficient_mJ_per_K2_per_mol_of_atoms": 0.44, "density_g_per_cm3": 4.73, "volume_Å3_per_atom": 26.61, "magnetic_order": "none", "dimensions_of_bonding": 2, "is_polar": false, "nearest_neighbours_Å": {"Cu–Br": 2.3}, "neighbours": {"Cu": "5 Br (4 at 2.30 to 2.39 and 1 at 3.01 Å) [CuBr₅ square pyramid; 1 more Br at 3.46 Å]", "Br1": "2 Cu at 2.30 and 3.01 Å (91° apart)", "Br2": "2 Cu at 2.37 and 2.39 Å (95° apart)", "Br3": "1 Cu at 2.33 Å and 1 Br at 2.75 Å (Cu–Br–Br 132°)"}, "shortest_distances_of_other_pairs_Å": {"Cu–Cu": 3.5}, "lowest_mixture_of_other_formulas": [{"formula": "CuBr2", "space_group": "C2/m", "share_of_atoms": 0.75, "formation_energy_eV_per_atom": -0.422, "structure_is_from": "the Materials Project"}, {"formula": "Br2", "share_of_atoms": 0.25}], "energy_above_that_mixture_meV_per_atom": 62}, "notes_on_the_results": {"notes": ["DFT reaches this structure both by itself and after a learned potential has taken the relaxation's first steps. No distortion of lower symmetry was looked for, except any that an order of spins or orbitals brings, so the crystal may be unstable against one.", "The states at the Fermi level are averaged over about 0.1 eV. Its bands overlap so little that this average may be what gives it most of them, so they and the Sommerfeld coefficient are only rough.", "Through its 5 Br, Cu shares edges with 2 Cu.", "The strongest bonds, judged by their lengths, form layers, and the shortest contact between those is Br–Br at 3.35 Å.", "Another structure of this formula, one from Alexandria in space group P-1 too but with its atoms arranged differently, lies 15 meV per atom below the crystal. That structure has a formation energy of −0.270 eV per atom and 27.5 Å³ per atom, and is listed with 8 atoms in its primitive cell. On its own mesh of k-points, that structure's gap is 0.7 eV in r²SCAN+rVV10 (a full calculation may find another magnetic order, and a gap that differs by about 1 eV).", "No lower state came from starting with parallel or opposed spins.", "It has no gap, as the valence and conduction bands overlap, by at least 0.09 eV.", "Its bands, in r²SCAN+rVV10, touch or overlap only slightly, and that functional can close a real gap."]}, "run_times": {"relaxation_and_ground_state": ["The learned potential PET-MAD, first guess at the structure, which DFT may not use (8 atoms): 12 s on 4 vCPUs (Intel Xeon).", "r²SCAN+rVV10 single point, 5 runs (8 atoms): from 8 s to 12 s (both of those: 96 k-points, light settings) on 4 vCPUs, summing to 52 s.", "r²SCAN+rVV10 single point, 13 runs (spin-polarised, light settings): from 4 s (8 atoms, 96 k-points) to 14 s (16 atoms, 48 k-points) on 16 vCPUs, summing to 1.8 min.", "r²SCAN+rVV10 relaxation, 6 runs (8 atoms): from 6 s (60 k-points, 10 steps) to 46 s (432 k-points, 5 steps) on 16 vCPUs, summing to 2.1 min.", "r²SCAN+rVV10 single point with band energies, 3 runs (8 atoms, 240 k-points): from 8 s (bands at 45 k-points) to 16 s (bands at 562 k-points) on 16 vCPUs, summing to 34 s.", "Together these used 76 vCPU-minutes."]}}